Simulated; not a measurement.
{"fragment": "Al(N(CH3)2)Cl", "formula": "AlC2H6NCl", "face": "RuAl(110)", "about": "Part of a network of reactions for the thermal atomic layer deposition of RuAl on itself. The slab was cut from the crystal at rev-vdW-DF2's lattice (a = 2.993 Å), and is 6.3 Å thick, with its lowest 50% of atoms held and Al and Ru outermost. In rev-vdW-DF2 its surface energy is 42% above that of the lowest face that was tried, (100), at chemical potentials midway between those of the film's equilibria with its two neighbouring solids. In rev-vdW-DF2's tests of this slab with Cl, CO and an adatom, a finer k-mesh than the energies' moved an energy of adsorption by up to 0.007 eV (0.4%), a wider cell (where the site was the same) by 0.01 eV (0.6%), and more held layers by 0.05 eV (2.7%), where the percentages are of those energies' mean size. The clean slab has no moment in rev-vdW-DF2, but r²SCAN+rVV10 has a magnetic state that is 1 meV an atom lower, which isn't used.", "method": "Plane-wave PAW DFT. rev-vdW-DF2 made the structures and vibrations, from starts that learned potentials proposed, and r²SCAN+rVV10, optB88-vdW and RPBE are single points on those structures. optB88-vdW is close kin to rev-vdW-DF2, so their agreement shows little, and RPBE has no dispersion, so it binds large fragments too weakly. A star marks what is adsorbed. Each fragment is alone in its cell on a clean face, where a film that grows is crowded and rough. Energies are electronic, with no zero-point energy unless they say so. The slab is Al32Ru32, with its lowest 32 atoms held, in a cell of 1.01 nm² by 22.5 Å, with a dipole correction. Its k-mesh is 2×2 shifted for structures and 3×3 for energies, which are extrapolated from a Gaussian smearing of 0.2 eV. Each energy had a search for lower electronic states. rev-vdW-DF2's also tested for a magnet, and the other methods have spin only where it found one. Free molecules and solids were relaxed in rev-vdW-DF2 too, in cells and meshes of their own, and each method has one cutoff for them and the slab. Atoms count as bonded within 1.22 times the sum of their covalent radii plus 0.1 Å, and hollows of different stacking aren't told apart. Wavenumbers are with the slab held still, so by the reduced mass the stretch of a bond to one of its atoms is too low, by up to about half where that atom is much the lighter.", "search": "The learned potential PET-MAD relaxed 112 starts, which were made by docking it at random sites. It then tried 96 changes to the lowest. Another learned potential relaxed 144 more starts. DFT relaxed 5 of the proposed structures.", "known_errors": ["Against 9 binding energies of H, O and small molecules on Ru, Rh and Ir, derived from measurements, the mean absolute error was 0.33 eV (29% of the mean size) in rev-vdW-DF2, 0.49 (43%) in r²SCAN+rVV10, 0.33 (29%) in optB88-vdW and 0.29 (25%) in RPBE. In rev-vdW-DF2, all of them were too strong. RPBE's error is mostly that of NH₃ and two alkanes, which it binds too weakly or not at all. In rev-vdW-DF2, 7 differences between them of over 0.2 eV (0.61 on average) were 25% off, and 100% had the right sign. So rev-vdW-DF2 missed our pass mark (0.2 eV and 25%, with differences under 50% off and 85% right in sign). Trends between faces are barely tested. No measured case had a halogen, a precursor or a large ligand, or was on Mo or a compound.", "In all 26 whole reactions that were checked against tabulated enthalpies (of metal halides, carbonyls and RuO₄), all four methods put the way from the gaseous precursor to the film too far uphill, by a mean 1.6 to 1.9 eV a molecule (47% to 57% of the mean size). Their spread doesn't show this error, and how it's shared among the steps is unknown.", "A random 75 early fragments were searched again, about three times as hard and from another seed. In rev-vdW-DF2 that found a state over 0.1 eV lower (3% of a mean formation energy) in 6 of them, by at most 0.8 eV. The larger ones among them had had about 50 to 65 starts on PET-MAD, where later ones have 112."], "first_starts_that_became_something_else_on_PET-MAD": {"Al(N(CH3)2)* + Cl*": 21}, "formation_energy_eV": {"reaction": "Al(solid) + 2 CH4(g) + NH3(g) + HCl(g) → Al(N(CH3)2)Cl* + 3 H2(g)", "rev-vdW-DF2": -1.65, "r²SCAN+rVV10": -1.65, "optB88-vdW": -1.87, "RPBE": -0.17, "range": "1.70 eV, 127% of their mean size (0.22 eV without RPBE)", "signs": "agree"}, "in_rev-vdW-DF2": {"bonded": "Al to 2 Al and 2 Ru; N to 1 Ru", "bonds_to_the_slab_Å": {"Al1–Ru(s)": [2.41, 2.74], "Al1–Al(s)": [2.96, 3.04], "N6–Ru(s)": [2.23]}, "own_bonds_Å": {"Al1–N6": 1.91, "C2–N6": 1.48, "N6–C7": 1.48, "Al1–Cl11": 2.14}, "bader_charge_e": 0.55, "bader_charges_e": {"Al1": 2.01, "C2": 0.3, "N6": -1.28, "C7": 0.3, "Cl11": -0.81}, "work_function_eV": {"clean": 4.91, "with_it": 4.92}, "d_band_centre_of_the_bonded_atoms_when_clean_eV": -0.83, "largest_move_of_a_slab_atom_Å": 0.22, "wavenumbers_cm-1": "14 52 65 82 109 171 192 201 247 291 294 356 463 501 555 907 1008 1065 1105 1121 1202 1382 1409 1419 1430 1435 1446 2878 2885 2937 2944 2975 2986", "poses_and_their_eV_above_it_on_the_structures_mesh": [["Al to 2 Al and 2 Ru; N to 1 Ru", 0.0], ["Al to 1 Al and 2 Ru; H to 1 Ru; Cl to 1 Ru", 0.14], ["Al to 2 Al and 2 Ru; N to 1 Al", 0.2]], "structure_Å": "Al1 0.00 0.00 2.09; C2 2.26 1.45 3.10; H3 2.09 1.29 4.18; H4 2.82 0.58 2.71; H5 2.89 2.35 2.97; N6 0.98 1.61 2.40; C7 0.23 2.69 3.06; H8 -0.78 2.80 2.63; H9 0.75 3.65 2.95; H10 0.13 2.47 4.14; Cl11 -0.38 -0.88 4.00; Al(s) -1.55 1.53 -0.03; Al(s) 1.87 -0.88 -0.03; Ru(s) 1.07 1.63 0.17; Ru(s) -0.73 -0.93 -0.01"}, "run_times": ["a search for a fragment's poses with the learned potential PET-MAD (75 atoms): 544 s on 16 vCPUs (AMD EPYC).", "relaxations with a learned potential, and not DFT (75 atoms): 52 s on one shared H100.", "rev-vdW-DF2 relaxation of a slab, 6 runs (64 to 75 atoms): 22 to 767 s each on 16 vCPUs (AMD EPYC, Intel Xeon).", "rev-vdW-DF2 single point on a slab, with a search for lower electronic states, 3 runs (64 to 75 atoms): 40 to 566 s each on 16 vCPUs (Intel Xeon).", "r²SCAN+rVV10 single point on a slab, with a search for lower electronic states, 2 runs (64 to 75 atoms): 60 to 284 s each on 16 vCPUs (AMD EPYC, Intel Xeon).", "optB88-vdW single point on a slab, with a search for lower electronic states, 2 runs (64 to 75 atoms): 61 to 64 s each on 16 vCPUs (Intel Xeon).", "RPBE single point on a slab, with a search for lower electronic states, 2 runs (64 to 75 atoms): 22 to 30 s each on 16 vCPUs (AMD EPYC, Intel Xeon).", "rev-vdW-DF2 force constants of an adsorbate by finite differences in the DFT code, 2 runs (75 atoms): 310 to 751 s each on 16 vCPUs (AMD EPYC, Intel Xeon)."]}